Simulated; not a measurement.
{"material": "amorphous Ge₄₀Si₂₇Se₃₃", "family": "infrared chalcogenide glasses", "design": {"base": "Se", "second": "Si", "second_percent": 27, "third": "Ge", "third_percent": 40, "fourth": null, "fourth_percent": 0}, "nominal_atomic_percent": {"Ge": 40.0, "Se": 33.0, "Si": 27.0}, "method": "One cell of this glass, which learned potentials quenched from the melt and DFT then relaxed. One cell's values scatter about the glass's. The melts were cooled under a load, which was chosen to bring six trial glasses near their measured densities. So fast a quench leaves more disorder than a real glass has, and the composition may really crystallise or unmix. VASP then calculated the cells in r²SCAN+rVV10 at one k-point, without spin. A cell counts as relaxed if no force is over 0.15 eV/Å. A learned potential proposes how the ions follow a strain or a field, and directions in which it slides are pinned. That can leave one cell's modulus a fifth too high. The moduli are Voigt's averages, an upper bound. Neighbours are counted within 0.4 Å of the sum of their covalent radii but not across four-membered rings, and their means are over the atoms. The mean bond length averages each kind of bond's median. The formation energy is from the elements' crystals and molecules, whose runs had their own cutoff and k-meshes, with no correction. The electrons' responses are plain r²SCAN's. The spectrum is of independent electrons on a finer mesh, with the empty bands raised by HSE06's shift. Tauc's line is fitted where α is 100,000 to 400,000 per cm. The index is at 1550 nm, from that spectrum alone. The index leaves out the defects' absorption, below the Tauc gap or under 0.25 eV in r²SCAN. A nearly gapless cell's index can be a fifth from the others'.", "check_against_measurements": {"summary": "Against measurements on chalcogenide films and glasses, this method's mean error, and its root-mean-square error in a change, were: density 3% low and 4% (32 cases, and 1 with no value); Young's modulus 14% low and 20% (32 cases); index 7% high and 11% (18 cases); dielectric constant κ 4% high and 24% (8 cases, and 2 with no value); Tauc gap 22% low and 29% (27 cases). Over amorphous materials of all sorts, they were 1% high and 2% for 50 bond lengths, and 1% high and 13% for 53 coordination numbers. Between like materials the Tauc gap did no better than predicting no change. There were too few cases to judge dielectric constant κ. No formation energy or thermal conductivity was compared.", "properties": {"density": {"bar": "met", "least_change_taken_as_resolved": "10%"}, "Young's modulus": {"bar": "missed, with an error in a change of 20%, against a bar of 13% and 44% for predicting no change", "least_change_taken_as_resolved": "22%"}, "refractive index": {"bar": "missed, with an error in a change of 11%, against a bar of 3.5% and 22% for predicting no change", "least_change_taken_as_resolved": "13%"}, "mean bond length": {"bar": "missed, with an error in a change of 2.7% among films, against a bar of 2% and 22% for predicting no change", "least_change_taken_as_resolved": "4%"}, "mean coordination number": {"bar": "missed, with an error in a change of 13% (15% among films), against a bar of 10% and 69% for predicting no change", "least_change_taken_as_resolved": "17%"}}, "failed": {"Tauc gap, between like materials": "an error in a change of 29%, against a bar of 9% and 24% for predicting no change"}}, "atoms_in_the_cell": {"Ge": 40, "Se": 33, "Si": 27}, "density_g_per_cm3": 4.202, "youngs_modulus_gpa": 55.206, "mean_coordination": 3.34, "mean_bond_length_angstrom": 2.41, "formation_energy_ev_per_atom": -0.049, "static_dielectric_constant": 13.638, "refractive_index": 3.402, "tauc_gap_ev": 1.167, "bulk_modulus_gpa": 35.007, "shear_modulus_gpa": 22.311, "electronic_dielectric_constant": 10.422, "hse06_gap_between_levels_at_gamma_ev": 1.165, "failures": [], "structure_from_the_learned_potential": {"cubic_cell_side_angstrom": 13.567, "positions_angstrom": {"Ge": [[11.297, 9.791, 3.754], [5.443, 5.467, 8.724], [7.57, 6.781, 1.046], [7.668, 9.305, 3.894], [0.536, 12.626, 5.551], [4.334, 10.585, 10.111], [0.46, 9.274, 13.031], [4.688, 12.412, 8.32], [9.893, 2.826, 4.312], [3.142, 8.693, 6.247], [10.946, 8.318, 1.701], [7.562, 9.248, 1.387], [4.386, 10.917, 6.249], [9.817, 10.131, 7.727], [3.676, 5.924, 2.004], [12.74, 9.368, 10.967], [5.81, 6.87, 10.777], [5.78, 1.881, 1.657], [11.172, 7.527, 10.821], [0.386, 1.337, 10.979], [9.197, 6.762, 5.499], [13.022, 7.514, 7.272], [10.406, 5.221, 4.029], [3.844, 10.596, 12.591], [10.723, 7.815, 8.344], [10.772, 2.412, 13.453], [0.733, 8.218, 9.346], [10.07, 1.603, 2.164], [0.513, 4.784, 11.492], [5.874, 10.933, 0.463], [12.322, 6.095, 12.59], [9.638, 9.164, 5.399], [3.483, 0.657, 7.003], [3.633, 6.742, 11.923], [12.385, 12.586, 0.534], [5.238, 7.007, 6.586], [0.688, 7.356, 2.926], [5.573, 10.595, 4.102], [13.272, 0.655, 3.884], [0.731, 8.419, 5.285]], "Se": [[8.914, 4.788, 11.677], [9.107, 6.12, 7.774], [6.885, 13.336, 8.518], [2.7, 1.9, 11.239], [9.224, 1.478, 11.836], [2.927, 12.754, 5.136], [5.11, 12.161, 2.388], [9.985, 11.726, 3.232], [13.269, 5.13, 7.182], [10.273, 2.891, 8.065], [3.024, 5.167, 8.551], [12.906, 3.267, 10.053], [1.607, 10.624, 2.581], [2.479, 9.746, 8.648], [2.411, 12.464, 12.962], [6.428, 9.012, 7.446], [5.118, 1.989, 5.886], [1.659, 1.022, 2.536], [4.347, 8.541, 3.576], [9.966, 13.43, 6.453], [1.622, 2.097, 7.244], [8.034, 0.434, 1.662], [12.216, 10.781, 7.361], [6.618, 12.603, 12.433], [13.052, 4.031, 1.77], [5.776, 3.833, 13.36], [6.753, 3.553, 3.202], [11.305, 11.394, 10.843], [8.061, 10.01, 10.482], [6.949, 6.964, 4.512], [6.485, 3.307, 9.217], [2.909, 4.384, 3.719], [0.565, 12.971, 9.586]], "Si": [[3.66, 4.856, 13.422], [1.978, 6.276, 10.26], [11.63, 1.348, 7.041], [2.005, 3.387, 12.803], [9.609, 9.577, 0.197], [0.834, 11.301, 0.58], [12.998, 7.655, 0.824], [10.488, 11.624, 13.018], [6.745, 1.833, 7.466], [11.504, 13.294, 2.578], [9.167, 8.431, 11.765], [6.142, 9.012, 9.736], [7.741, 6.659, 12.223], [0.133, 0.362, 7.579], [5.981, 5.174, 1.797], [8.693, 13.254, 13.096], [2.651, 8.346, 2.027], [12.698, 4.692, 5.031], [0.772, 5.055, 3.426], [9.824, 6.136, 1.792], [2.748, 8.579, 13.215], [8.924, 1.938, 6.441], [12.815, 1.144, 13.125], [12.172, 2.427, 5.039], [0.746, 2.317, 0.903], [13.114, 10.467, 5.257], [10.474, 4.832, 13.389]]}}, "structure_relaxed_by_dft": {"cubic_cell_side_angstrom": 13.531, "positions_angstrom": {"Ge": [[11.197, 9.789, 3.738], [5.739, 5.218, 8.678], [7.583, 6.831, 1.024], [7.589, 9.306, 3.849], [0.478, 12.63, 5.564], [4.289, 10.501, 10.043], [0.508, 9.302, 13.016], [4.731, 12.274, 8.252], [9.858, 2.845, 4.359], [3.074, 8.593, 6.1], [10.957, 8.323, 1.678], [7.569, 9.305, 1.356], [4.254, 10.822, 6.218], [9.689, 10.15, 7.736], [3.768, 5.771, 1.99], [12.711, 9.362, 10.955], [5.814, 6.717, 10.725], [5.715, 1.933, 1.709], [11.136, 7.539, 10.767], [0.423, 1.313, 10.959], [9.116, 6.747, 5.451], [12.972, 7.576, 7.274], [10.375, 5.228, 4.007], [3.863, 10.584, 12.532], [10.65, 7.804, 8.292], [10.752, 2.47, 13.433], [0.754, 8.248, 9.326], [10.034, 1.661, 2.17], [0.555, 4.778, 11.408], [5.881, 10.932, 0.408], [12.33, 6.099, 12.514], [9.53, 9.16, 5.405], [3.509, 0.601, 7.01], [3.654, 6.711, 11.877], [12.327, 12.596, 0.489], [4.942, 6.718, 6.534], [0.73, 7.431, 2.884], [5.524, 10.625, 4.071], [13.21, 0.694, 3.883], [0.684, 8.461, 5.246]], "Se": [[8.928, 4.814, 11.593], [9.136, 5.99, 7.703], [6.98, 13.036, 8.319], [2.746, 1.922, 11.202], [9.253, 1.52, 11.776], [2.867, 12.712, 5.125], [4.977, 12.11, 2.317], [9.896, 11.718, 3.164], [13.174, 5.167, 7.195], [10.217, 2.719, 8.222], [3.167, 5.37, 8.402], [12.9, 3.225, 9.991], [1.34, 10.738, 2.757], [2.386, 9.859, 8.586], [2.445, 12.449, 13.041], [6.271, 8.757, 7.401], [5.177, 1.902, 5.902], [1.681, 1.102, 2.567], [4.215, 8.56, 3.676], [10.057, 13.372, 6.354], [1.707, 2.094, 7.368], [8.002, 0.486, 1.634], [12.129, 10.733, 7.336], [6.539, 12.694, 12.392], [13.043, 4.108, 1.742], [5.83, 3.815, 13.368], [6.781, 3.58, 3.269], [11.259, 11.393, 10.759], [7.87, 9.997, 10.554], [6.887, 6.983, 4.435], [6.413, 2.913, 9.397], [2.907, 4.455, 3.821], [0.633, 12.876, 9.608]], "Si": [[3.69, 4.801, 13.36], [2.021, 6.286, 10.172], [11.657, 1.348, 7.08], [2.01, 3.371, 12.767], [9.62, 9.588, 0.169], [0.81, 11.31, 0.688], [12.996, 7.644, 0.781], [10.442, 11.634, 12.93], [6.778, 1.674, 7.515], [11.447, 13.29, 2.55], [9.125, 8.44, 11.721], [6.05, 8.876, 9.686], [7.726, 6.66, 12.179], [0.185, 0.364, 7.632], [6.087, 5.2, 1.846], [8.644, 13.274, 13.027], [2.826, 7.987, 1.936], [12.655, 4.726, 5.038], [0.763, 5.137, 3.442], [9.817, 6.149, 1.767], [2.786, 8.562, 13.168], [8.935, 1.883, 6.483], [12.787, 1.199, 13.091], [12.142, 2.46, 5.079], [0.75, 2.351, 0.926], [13.018, 10.488, 5.19], [10.461, 4.866, 13.324]]}}, "run_times": ["melt and quench on a learned NEP in LAMMPS, and an anneal on PET-MAD-S 1.6, 6 runs (100 atoms): 963 to 1,608 s each on 4 vCPUs (AMD EPYC).", "r²SCAN+rVV10 relaxation in VASP, 6 runs (100 atoms): 253 to 1,063 s each on 16 vCPUs (AMD EPYC, Intel Xeon).", "r²SCAN response to a field in VASP, 4 runs (100 atoms): 1,010 to 2,305 s each on 16 vCPUs (AMD EPYC, Intel Xeon).", "r²SCAN+rVV10 force constants in VASP, 4 runs (100 atoms): 399 to 435 s each on 16 vCPUs (AMD EPYC).", "r²SCAN+rVV10 elastic constants in VASP, 6 runs (100 atoms): 454 to 1,036 s each on 16 vCPUs (AMD EPYC, Intel Xeon).", "HSE06 levels in VASP, 4 runs (100 atoms): 91 to 171 s each on 16 vCPUs (AMD EPYC, Intel Xeon).", "r²SCAN optical spectrum in VASP, 4 runs (100 atoms): 275 to 347 s each on 16 vCPUs (AMD EPYC, Intel Xeon)."]}